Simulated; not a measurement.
{"fragment": "O3", "formula": "O3", "covered_by": "hfac*, 3 in the cell, or 1.7 a nm²", "abbreviations": {"hfac": "hexafluoroacetylacetonate, C5HO2F6"}, "face": "Rh(211)", "about": "Part of a network of reactions for the thermal atomic layer deposition of Rh on itself. The slab was cut from the crystal at rev-vdW-DF2's lattice (a = 3.811 Å), and is 8.4 Å thick, with its lowest 50% of atoms held. It has (111) terraces three atoms wide, between (100) steps. In rev-vdW-DF2's tests of this slab with Cl, CO and an adatom, a finer k-mesh than the energies' moved an energy of adsorption by up to 0.02 eV (1.3%), a wider cell (where the site was the same) by 0.006 eV (0.4%), and more held layers by 0.03 eV (1.7%), where the percentages are of those energies' mean size. The clean slab has no moment in rev-vdW-DF2, but r²SCAN+rVV10 has a magnetic state that is 2 meV an atom lower, which isn't used.", "method": "Plane-wave PAW DFT in our DFT code. rev-vdW-DF2 made the structures and vibrations, from starts that learned potentials proposed, and r²SCAN+rVV10, optB88-vdW and RPBE are single points on those structures. optB88-vdW is close kin to rev-vdW-DF2, so their agreement shows little. RPBE has no dispersion, so it binds large fragments too weakly, to the slab and to each other. A star marks what is adsorbed. Energies are electronic, with no zero-point energy unless they say so. PET-MAD ran with D3 dispersion. The slab is Rh120, with its lowest 60 atoms held, in a cell of 1.78 nm² by 27.5 Å, with a dipole correction. Its k-mesh is 2×2 shifted for structures and 2×2 shifted for energies, which are extrapolated from a Gaussian smearing of 0.2 eV. Each energy had a search for lower electronic states. rev-vdW-DF2's also tested for a magnet, and the other methods have spin only where it found one. In a bond or a structure the slab's atoms are marked (s) and the layer's (l), and z is from the slab's highest atom under the layer alone. Atoms count as bonded within 1.22 times the sum of their covalent radii plus 0.1 Å, and hollows of different stacking aren't told apart. Wavenumbers are with the slab held still, so by the reduced mass the stretch of a bond to one of its atoms is too low, by up to about half where that atom is much the lighter. The layer is held still too, so the stretch of a heavy atom's bond to one of its light atoms can be several times too low. The layer's copies are spectators, and whatever the equation names is added to them. Every structure has that same count, which stay whole on the slab but are arranged anew, and its energy is taken against the layer alone, as its own search arranged it, which needn't be the lowest way. What is added can squeeze the spectators into the rest of a small cell, which can cost more than on a wide face at this coverage. Only a metal atom that is added, bare or in a complex, may bond to spectators, and not if one of its ligands is their like. Any other bond to one counts as another species, and so as another step. Whether such a layer would form, or last at a process's temperature, isn't tested here.", "the_layer_alone_in_rev-vdW-DF2": {"copies_by_their_bonds": {"C to 1 Rh (×2); O to 1 Rh (×2)": 3}}, "known_errors": ["Against 9 binding energies of H, O and small molecules on Ru, Rh and Ir, derived from measurements, the mean absolute error was 0.33 eV (29% of the mean size) in rev-vdW-DF2, 0.49 (43%) in r²SCAN+rVV10, 0.33 (29%) in optB88-vdW and 0.29 (25%) in RPBE. In rev-vdW-DF2, all of them were too strong. RPBE's error is mostly that of NH₃ and two alkanes, which it binds too weakly or not at all. In rev-vdW-DF2, 7 differences between them of over 0.2 eV (0.61 on average) were 25% off, and 100% had the right sign. So rev-vdW-DF2 missed our pass mark (0.2 eV and 25%, with differences under 50% off and 85% right in sign). Trends between faces are barely tested. No measured case had a halogen, a precursor or a large ligand, or was on Mo or a compound.", "That check is of clean faces. Among spectators only two values were checked, water's binding among O on Ru and CO's barrier to burning among O on Rh (with 0.44 of a layer, against the measured 0.5), and the mean absolute error was 0.18 eV (20% of the mean size) in rev-vdW-DF2, 0.33 (37%) in r²SCAN+rVV10, 0.18 (21%) in optB88-vdW and 0.27 (30%) in RPBE. These are too few for a pass.", "A lower arrangement may exist. A fragment that is no step's reactant has seldom had such a start.", "Of 161 random states and tops on covered faces, a search twice as long from another seed found one lower by over 0.1 eV for 29 (18%), by 1.12 eV at most, and only a higher one for 25. It found one for 1 of the 2 that had none.", "In 14 random cases with no spin in the narrower cells, VASP's r²SCAN+rVV10 gave the saddles' heights over their two ends within 0.008 eV of this program's on average (1.0% of their mean size), and 0.04 eV at worst."], "search": "The learned potential PET-MAD relaxed 56 starts, and then 32 changes to the lowest. The starts brought the free molecule down onto the layer or into a hole in it, or took its poses from the clean face, so a lower form may lie behind a barrier. Some were set aside, as it broke up (30 starts). Another learned potential relaxed the lowest again. DFT relaxed 4 of the proposed structures.", "reaction": "O3(g) → O3*", "its_energy_eV": {"covered": {"rev-vdW-DF2": -3.02, "r²SCAN+rVV10": -3.28, "optB88-vdW": -3.11, "RPBE": -2.31, "range": "0.97 eV, 33% of their mean size (0.26 eV without RPBE)", "signs": "agree"}, "clean": {"rev-vdW-DF2": -3.05, "r²SCAN+rVV10": -3.37, "optB88-vdW": -3.12, "RPBE": -2.37}}, "rise_from_the_clean_face_eV": {"rev-vdW-DF2": 0.03, "r²SCAN+rVV10": 0.09, "optB88-vdW": 0.02, "RPBE": 0.06, "range": "0.07 eV, of values near zero (0.07 eV without RPBE)", "signs": "too near zero to tell"}, "entrance": "PET-MAD pressed the molecule through the layer onto the slab and lifted it off in several ways, and DFT relaxed only the highest point of the lowest one or two, with the height of its centre held and springs that keep its bonds from stretching far, which can raise it. A point whose layer then moved by over 0.8 Å is passed over, so the easiest way in may be lower. It lay 6.3 Å from the slab, and at -0.11 eV against the free molecule in rev-vdW-DF2. So no clear barrier over the gas was seen, but the potential may hide one further in. The layer moved by up to 0.7 Å in that relaxation, so a point further in may lie higher.", "in_rev-vdW-DF2": {"bonded": "O to 1 Rh (×2)", "bonded_on_the_clean_face": "O to 1 Rh (×2)", "bonds_to_the_slab_Å": {"O1–Rh(s)": [1.93], "O3–Rh(s)": [1.93]}, "own_bonds_Å": {"O1–O2": 1.39, "O2–O3": 1.4}, "bader_charge_e": -0.63, "bader_charges_e": {"O1": -0.35, "O2": 0.07, "O3": -0.35}, "work_function_eV": {"the_layer_alone": 5.8, "with_it": 5.92}, "wavenumbers_cm-1": "43 56 130 162 363 386 468 573 803", "to_the_nearest_spectators_Å": ["O3–O(l) 3.14", "O1–F(l) 3.15", "O3–F(l) 3.70"], "structure_Å": "O1 0.00 0.00 1.88; O2 -0.07 -1.19 2.60; O3 0.32 -2.33 1.89; Rh(s) -0.17 0.18 -0.03; Rh(s) 0.37 -2.50 -0.03; O(l) 0.68 -5.45 1.99; F(l) 2.16 1.62 3.52; F(l) -2.91 -4.13 1.92"}, "notes": ["Some of the clean face's values are from a cell of another width."], "doubts": ["Some of these results are doubtful; see the notes after them."], "notes_on_the_results": {"doubts": ["On PET-MAD 30 of 56 starts of O3* broke up, so it may split where it reaches the slab, as most of those starts put it in a ready hole in the layer. Its state is only the lowest that stayed whole.", "In rev-vdW-DF2 3 of 5 starts of O3* on the clean face didn't stay as they were. The lowest of those became O2* + O*, 2.14 eV below the given state, which may be short-lived.", "On PET-MAD 97 of 112 starts of O3* on the clean face broke up, so it may split as it lands. Its state is only the lowest that stayed whole."]}, "run_times": ["a search for a fragment's layers with the learned potential PET-MAD (218 atoms): 7,872 s on 16 vCPUs (AMD EPYC).", "anneals by molecular dynamics, and relaxations with a learned potential, and not DFT (162 atoms): 142 s on one shared H100.", "relaxations with a learned potential, and not DFT, 2 runs (162 to 165 atoms): 2 to 3 s each on one shared H100.", "rev-vdW-DF2 relaxation of a slab in our DFT code, 9 runs (162 to 165 atoms): 321 to 2,439 s each on 16 vCPUs (AMD EPYC, Intel Xeon).", "rev-vdW-DF2 single point on a slab in our DFT code, with a search for lower electronic states, 5 runs (162 to 165 atoms): 86 to 1,072 s each on 16 vCPUs (AMD EPYC, Intel Xeon).", "a search for a fragment's poses with the learned potential PET-MAD (123 atoms): 1,705 s on 16 vCPUs (Intel Xeon).", "a search for a fragment's poses among spectators with the learned potential PET-MAD (165 atoms): 1,838 s on 16 vCPUs (AMD EPYC).", "r²SCAN+rVV10 single point on a slab in our DFT code, with a search for lower electronic states, 4 runs (162 to 165 atoms): 357 to 1,503 s each on 16 vCPUs (AMD EPYC, Intel Xeon).", "optB88-vdW single point on a slab in our DFT code, with a search for lower electronic states, 4 runs (162 to 165 atoms): 145 to 178 s each on 16 vCPUs (AMD EPYC, Intel Xeon).", "RPBE single point on a slab in our DFT code, with a search for lower electronic states, 4 runs (162 to 165 atoms): 92 to 256 s each on 16 vCPUs (AMD EPYC, Intel Xeon).", "rev-vdW-DF2 force constants of an adsorbate by finite differences in our DFT code (165 atoms): 1,253 s on 16 vCPUs (AMD EPYC).", "rev-vdW-DF2 relaxation with a molecule's height held in our DFT code, with the learned potential PET-MAD choosing the steps, 2 runs (165 atoms): 434 to 951 s each on 16 vCPUs (AMD EPYC, Intel Xeon).", "a run of our DFT code that needed more memory (165 atoms): 1,256 s on 16 vCPUs (Intel Xeon).", "rev-vdW-DF2 single point on a slab in our DFT code, with a search for lower electronic states (165 atoms): 533 s on 32 vCPUs (AMD EPYC)."]}